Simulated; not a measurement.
{"formula": "C13H9BCl3N", "space_group": "P-1", "property": "orbital make-up of the electronic states", "method": {"name": "r²SCAN+rVV10, with Löwdin's projections of the states", "program": "our DFT code", "known_error": "In our tests on 61 crystals, our DFT code and VASP agreed within 0.05 eV on a centre and 1 point on a share nine times in ten, but another choice of orbitals often changes a share by 10 to 60% of itself, and typically moves a centre by 0.1 eV, or by 0.3 for an early metal's d and 0.7 for a metal's p."}, "notes": ["Our DFT code projects the states on free atoms' orbitals, made orthogonal by Löwdin's method, and our own script averages over energy, so counts and shares are approximate.", "A shell's centre is the mean energy of the middle 80% of its filled states, over all its element's atoms, and its marks are the means around their 10% and 90% points. Its count includes its share of the bonds, so a formally empty shell has one too.", "Energies are from the valence-band top, and states are counted down to −12 eV. A shell may have gaps between its marks, so its centre is a mean and needn't be a level. Weight in a distant band can pull a mark far out, and the centre too.", "The shares of the highest filled and the lowest empty state are means over any states that are degenerate with them. Those within 0.3 eV can differ, since a flatter band nearby can outweigh that state.", "The rest of the states lies in shells that aren't named, such as most elements' outer s, or in no orbital, as between the atoms."], "caution": "Some of these results are doubtful; see the notes after them.", "structure": {"cell": {"a": 8.734, "b": 9.222, "c": 9.374, "alpha": 84.09, "beta": 63.9, "gamma": 62.96}, "sites": [["C", "2i", 0.0055, 0.1962, 0.003], ["C", "2i", 0.0063, 0.2488, 0.3883], ["C", "2i", 0.0344, 0.8097, 0.8364], ["C", "2i", 0.0674, 0.234, 0.2217], ["C", "2i", 0.1276, 0.2595, 0.9042], ["C", "2i", 0.1358, 0.792, 0.5113], ["C", "2i", 0.1537, 0.2838, 0.7447], ["C", "2i", 0.1774, 0.8541, 0.7298], ["C", "2i", 0.2249, 0.8487, 0.5701], ["C", "2i", 0.2257, 0.3035, 0.9666], ["C", "2i", 0.2624, 0.3583, 0.6534], ["C", "2i", 0.3284, 0.388, 0.8727], ["C", "2i", 0.3437, 0.4153, 0.7213], ["H", "2i", 0.0657, 0.2984, 0.4376], ["H", "2i", 0.0682, 0.8403, 0.0425], ["H", "2i", 0.0822, 0.2441, 0.6996], ["H", "2i", 0.1835, 0.7773, 0.3831], ["H", "2i", 0.2519, 0.887, 0.7774], ["H", "2i", 0.2829, 0.3774, 0.5317], ["H", "2i", 0.3345, 0.8817, 0.4881], ["H", "2i", 0.3893, 0.437, 0.921], ["H", "2i", 0.4189, 0.4848, 0.6536], ["B", "2i", 0.382, 0.2463, 0.1554], ["N", "2i", 0.2143, 0.2673, 0.1162], ["Cl", "2i", 0.3256, 0.4509, 0.2348], ["Cl", "2i", 0.3829, 0.842, 0.0277], ["Cl", "2i", 0.4195, 0.096, 0.2997]], "relaxed_in": "r²SCAN+rVV10", "starting_structure": "a measured one from the Crystallography Open Database"}, "values": {"filled_shells": {"C 2p": {"electrons_per_atom": 2.8, "centre_eV": -4.84, "lower_mark_eV": -9.7, "upper_mark_eV": -1.0}, "H 1s": {"electrons_per_atom": 0.7, "centre_eV": -5.72, "lower_mark_eV": -9.8, "upper_mark_eV": -3.1}, "B 2p": {"electrons_per_atom": 1.3, "centre_eV": -4.77, "lower_mark_eV": -7.8, "upper_mark_eV": -3.5}, "N 2p": {"electrons_per_atom": 3.5, "centre_eV": -5.96, "lower_mark_eV": -10.4, "upper_mark_eV": -1.2}, "Cl 3p": {"electrons_per_atom": 5.3, "centre_eV": -2.28, "lower_mark_eV": -5.1, "upper_mark_eV": -0.9}}, "shares_within_0.3_eV_of_the_valence_band_top_percent": {"C 2p": 78, "N 2p": 15, "Cl 3p": 6, "the rest": 1}, "shares_within_0.3_eV_of_the_conduction_band_bottom_percent": {"C 2p": 84, "N 2p": 11, "Cl 3p": 1, "B 2p": 1, "the rest": 3}, "shares_of_the_highest_filled_state_percent": {"C 2p": 76, "N 2p": 17, "Cl 3p": 5, "the rest": 1}, "shares_of_the_lowest_empty_state_percent": {"C 2p": 85, "N 2p": 10, "Cl 3p": 1, "B 2p": 1, "the rest": 3}}, "ground_state": {"method": "r²SCAN+rVV10", "program": "our DFT code", "energy_above_hull_meV_per_atom": 174, "magnetic_order": "none"}, "notes_on_the_results": {"notes": ["What a shell has below the lowest energy that is counted, as in the 2s bands of N, O and F, is left out, so its count can be short. That limit may run through a band here, so the marks and centres of N 2p may depend on it.", "The remaining notes are on the crystal's structure and ground state.", "In our tests on crystals of molecules, so narrow a gap in r²SCAN+rVV10 was typically 25 to 40% narrower than HSE06's, which may itself be too narrow."]}, "run_times": {"this_property": ["Our DFT code, r²SCAN+rVV10 single point with density of states (54 atoms, 36 k-points, 392-point k-mesh for the density of states): 2.3 min on 16 vCPUs (AMD EPYC)."]}}